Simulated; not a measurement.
{"series": "Guests put into the same voids of amorphous Ta₄₀W₃₅Si₂₅, in which only the guest changes", "guest": "Be", "host": "amorphous Ta₄₀W₃₅Si₂₅", "what": "One extra Be atom, put in turn into each cell's roomiest void and the roomiest that lies 4.5 Å or more from that, and the lowest way that was found out of the place in which it comes to rest. That can be the site of a host atom, which it has pushed away. These are single hops, often uphill or with neighbours moving too, and not a path across the film.", "method": "Plane-wave PAW DFT in our DFT code, in neutral cells at the host's own lattice, with a Gaussian smearing of 0.1 eV and no vibrational terms. r²SCAN relaxed the atoms to about 0.025 eV/Å, and ran climbing-image elastic bands to 0.06, at the one k-point (¼, ¼, ¼) and without the program's default test that a top has only one unstable direction. Its energies are single points with a search for lower electronic states, on a shifted 2×2×2 mesh, with a smooth cutoff centred on 510 eV, and are extrapolated to no smearing. PBEsol and RPBE have the same structures, scaled to the host's volume in that functional, with no relaxation or search of their own, so a very low barrier can come out negative. They start from r²SCAN's state, or for a foreign guest from V to Ni afresh, with a moment on it.", "search": "The learned potential PET-MAD-S 1.6 let the guest fall, up to six times, to any lower state that it found within 2 Å or behind a barrier under 0.3 eV. It then pulled it in up to 16 directions until it rested in a well 2 Å or more away, and relaxed up to six of those paths. r²SCAN ran up to four of the lowest. From r²SCAN's start, another learned potential then made bands to up to 32 points around the guest, and r²SCAN ran up to three of the lowest. Where r²SCAN met a lower start, both searches proposed again from there, for up to six rounds in all. r²SCAN's lowest band from the last start that moves the guest 1.8 Å or more is given, with any that ends in a well preferred.", "definitions": "The solution energy is the cell's with the guest, less the host's and that of an atom of the guest's element. Where the host relaxed to a lower state once the guest was taken out, that state is the reference (host_settled_by_eV). The barrier is the path's top over its start, and the top over the element is the sum of those two. Any settling of the glass along the path counts in its top and end. An element's reference is its crystal, relaxed in each functional: hexagonal close-packed Be. A rate is (kT/h) exp(−barrier/kT), with that prefactor assumed, for a guest that is already at the start. It ignores the hop back, and so is no rate of diffusion. Neighbours lie within 0.45 Å of the sum of the two covalent radii. Charges and volumes are Bader's, and are null where the program warned of unstable basins at or beside the guest, and for Be, whose charges proved erratic. Moments are Hirshfeld's, and in a host that is otherwise no magnet a small one on the cell alone may be an artefact. atoms_near lists those within 3.6 Å of the guest, by their x, y and z from it in Å. band is at the one k-point, and gives each image's distance of the guest from its start in Å, and its energy in eV. Of the other bands, an unfinished one was usually stopped as too high, so its top is no saddle, and one to no well ends under 0.05 eV below its top. band's_warnings are the program's own codes. estimated_change_at_a_relaxed_volume_eV comes from the pressures and the bulk modulus, and isn't included in any value.", "lab_check": "This missed its check. It rests on three loose measurements of Cu's activation energy, with a mark of 25% on average. The last probably includes the energy of solution, and our mean top over the element is 58% under it. We found no value that we could use for amorphous Ta–N, Ta–Si–N, Ti–Si–N, W–N or a carbide. In 32 scored cases in metallic glasses the same barrier was on average 53% off, and too low in all. So these single hops' barriers and rates shouldn't be taken for those of long-range diffusion. No solution energy was checked.", "known_errors": "Sites differ, so in nitrides and carbides a case's mean solution energy has a standard error of about 0.24 eV (34% of its typical size), and its mean barrier one of 0.23 eV (18%). In other hosts those are 0.16 eV (26%) and 0.18 eV (16%). A missed path leaves a barrier too high, and a missed site leaves a solution energy too high and usually its barrier too low. A settling of the glass that no run exposed counts as binding, and leaves a solution energy too low. The later rounds of the search lowered the first round's top by over 0.1 eV in 161 of 791 voids. In 5% of hops the motion across the top is chiefly the host's, so the barrier of the guest's own step may differ. In 15 cases, a search twice as hard from another seed moved 90 solution energies by a mean of 0.24 eV (31% of their mean size): 22 down and 14 up by over 0.1 eV, and at worst by 2.0. It moved 88 barriers by a mean of 0.29 eV (22% of their mean size): 22 down and 24 up by over 0.1 eV, and at worst by 2.5. It moved those 15 cases' mean barriers by a mean of 0.16 eV (12% of their mean size). Going from the one k-point to the mesh moved 1309 barriers of voids and vacancies by a mean of 0.05 eV (5% of their mean size), and a 3×3×3 mesh then moved 16 voids' barriers by a mean of 0.02 eV (1% of their mean size). VASP's r²SCAN, on the same structures, differed from 23 barriers by a mean of 0.005 eV (0.5% of their mean size). The test of a top's order left 13 voids' barriers unchanged, 12 of them in metallic glasses. Three more, in trial cells of nitrides, gave no comparison, as the repeat found a lower start. No larger cell was tried.", "the_host": {"cells": "3 periodic cells with no surface, chosen from four or five for a low energy and no strong Bragg peak, though so small a cell can be partly ordered or demixed. Learned potentials quenched them from the melt (NEP89, under 1 GPa, at about 4 and 60 K/ps). The learned PET-MAD-S 1.6 annealed each briefly and kept whichever of 570 or more local disturbances, swaps of unlike atoms among them, lowered it, and r²SCAN relaxed it to about zero stress. Such a glass can still settle further, and a deposited film can be more porous, less pure or crystalline.", "atoms_in_a_cell": {"Si": 25, "Ta": 40, "W": 35}, "in_r²SCAN_without_spin": {"density_g_cm3": 14.7, "one_cell's_rough_bulk_modulus_GPa": 240, "states_at_the_Fermi_level_per_eV_and_atom": 0.52, "mean_Bader_charges_e": {"Si": -0.92, "Ta": 0.78, "W": -0.23}}}, "over_the_voids": {"solution_energy_eV": {"count": 6, "mean": {"r²SCAN": -0.14, "PBEsol": -0.14, "RPBE": -0.1}, "r²SCAN's_range": [-0.78, 0.29], "r²SCAN's_standard_error": 0.17, "methods'_agreement_beyond_0.05_eV": {"on_each_member's_sign": {"agree": 5, "disagree": 0, "too_close_to_tell": 1}, "on_each_pair's_order": {"agree": 14, "disagree": 0, "too_close_to_tell": 1}}}, "barrier_eV": {"count": 6, "mean": {"r²SCAN": 1.49, "PBEsol": 1.43, "RPBE": 1.36}, "r²SCAN's_range": [0.88, 2.67], "r²SCAN's_standard_error": 0.25, "methods'_agreement_beyond_0.05_eV": {"on_each_member's_sign": {"agree": 6, "disagree": 0}, "on_each_pair's_order": {"agree": 13, "disagree": 0, "too_close_to_tell": 2}}}, "top_over_the_element_eV": {"count": 6, "mean": {"r²SCAN": 1.35, "PBEsol": 1.28, "RPBE": 1.26}, "r²SCAN's_range": [0.54, 2.18], "r²SCAN's_standard_error": 0.22, "methods'_agreement_beyond_0.05_eV": {"on_each_member's_sign": {"agree": 6, "disagree": 0}, "on_each_pair's_order": {"agree": 14, "disagree": 0, "too_close_to_tell": 1}}}}, "voids": [{"cell": 1, "solution_energy_eV": {"r²SCAN": -0.78, "PBEsol": -0.73, "RPBE": -0.67}, "barrier_eV": {"r²SCAN": 1.32, "PBEsol": 1.31, "RPBE": 1.28}, "top_over_the_element_eV": {"r²SCAN": 0.54, "PBEsol": 0.58, "RPBE": 0.61}, "end_over_start_eV": {"r²SCAN": 0.6, "PBEsol": 0.6, "RPBE": 0.68}, "log10_of_the_hop's_rate_per_s": {"100 °C": {"r²SCAN": -5.0, "PBEsol": -4.8, "RPBE": -4.4, "spread": 0.6}, "400 °C": {"r²SCAN": 3.2, "PBEsol": 3.3, "RPBE": 3.5, "spread": 0.3}}, "in_r²SCAN": {"start's_distance_from_the_void_Å": 0.3, "at_the_start": {"neighbours": {"Si": {"count": 3, "shortest_Å": 2.18, "mean_Å": 2.27}, "Ta": {"count": 3, "shortest_Å": 2.51, "mean_Å": 2.57}, "W": {"count": 3, "shortest_Å": 2.3, "mean_Å": 2.49}}, "charge_e": null, "moment_μB": 0.0, "atoms_near": "Si 1.47 1.45 -0.70; Si -0.04 -2.08 -0.85; W -2.09 -0.59 -0.77; Si -1.68 0.55 1.58; W 1.18 0.98 1.87; Ta -0.34 -1.70 1.81; Ta 2.42 -0.95 0.11; Ta -1.04 2.37 -0.35; W -0.30 0.18 -2.72"}, "host_atoms_displaced_over_1_Å_at_the_start": {}, "rise_in_the_cell's_pressure_on_insertion_GPa": 0.73, "estimated_change_at_a_relaxed_volume_eV": {"solution_energy": -0.01, "barrier": -0.01}, "at_the_top": {"neighbours": {"Si": {"count": 2, "shortest_Å": 2.26, "mean_Å": 2.26}, "Ta": {"count": 3, "shortest_Å": 2.44, "mean_Å": 2.62}, "W": {"count": 3, "shortest_Å": 2.4, "mean_Å": 2.54}}, "charge_e": null, "moment_μB": 0.0, "atoms_near": "Si -1.32 -1.82 -0.18; Si 1.19 1.89 -0.35; W -2.35 0.35 -0.37; Ta 2.35 -0.32 0.57; W 0.77 1.30 2.11; W -0.68 0.90 -2.36; Ta -0.69 -1.11 2.30; Ta 1.23 -1.08 -2.24; Si -2.03 1.28 2.10; Ta -1.38 3.00 0.00"}, "moving_most_across_the_top": "Si, 2.3 Å from the guest", "at_the_end": {"neighbours": {"Si": {"count": 3, "shortest_Å": 2.28, "mean_Å": 2.41}, "Ta": {"count": 5, "shortest_Å": 2.57, "mean_Å": 2.68}, "W": {"count": 1, "shortest_Å": 2.52, "mean_Å": 2.52}}, "charge_e": null, "moment_μB": 0.0}, "jump_Å": 3.37, "neighbours_left_behind": 6, "other_atoms_that_moved_over_1_Å": ["Si 1.5"], "band": [[0.0, 0.0], [0.1, 0.41], [0.9, 1.37], [1.5, 0.97], [2.0, 0.86], [2.8, 1.23], [3.4, 0.67]], "other_bands'_tops_eV": ["1.37", "1.37", "1.63", "1.63 (unfinished)"], "moved_with_spin": false, "rise_in_the_cell's_pressure_from_start_to_top_GPa": 0.31}}, {"cell": 1, "solution_energy_eV": {"r²SCAN": 0.07, "PBEsol": 0.06, "RPBE": 0.1}, "barrier_eV": {"r²SCAN": 1.28, "PBEsol": 1.2, "RPBE": 1.16}, "top_over_the_element_eV": {"r²SCAN": 1.35, "PBEsol": 1.26, "RPBE": 1.25}, "end_over_start_eV": {"r²SCAN": 0.47, "PBEsol": 0.46, "RPBE": 0.44}, "log10_of_the_hop's_rate_per_s": {"100 °C": {"r²SCAN": -4.4, "PBEsol": -3.4, "RPBE": -2.7, "spread": 1.7}, "400 °C": {"r²SCAN": 3.6, "PBEsol": 4.1, "RPBE": 4.5, "spread": 0.9}}, "in_r²SCAN": {"start's_distance_from_the_void_Å": 0.6, "at_the_start": {"neighbours": {"Si": {"count": 3, "shortest_Å": 2.11, "mean_Å": 2.27}, "Ta": {"count": 4, "shortest_Å": 2.45, "mean_Å": 2.79}, "W": {"count": 4, "shortest_Å": 2.58, "mean_Å": 2.77}}, "charge_e": null, "moment_μB": 0.0, "atoms_near": "Si 0.21 -1.34 1.61; Si -0.71 -1.34 -1.65; Si -0.31 2.41 0.34; Ta 1.51 1.43 -1.29; W -1.95 0.86 1.46; Ta -1.58 1.20 -1.75; W -2.22 -1.52 0.46; W 0.58 1.12 2.46; Ta 2.71 -0.72 1.06; W 2.08 -1.17 -1.83; Ta 0.74 -2.94 -0.33; Si 2.61 1.90 1.08; W 0.19 -0.03 -3.55"}, "host_atoms_displaced_over_1_Å_at_the_start": {}, "rise_in_the_cell's_pressure_on_insertion_GPa": 0.75, "estimated_change_at_a_relaxed_volume_eV": {"solution_energy": -0.01, "barrier": -0.02}, "at_the_top": {"neighbours": {"Si": {"count": 2, "shortest_Å": 2.2, "mean_Å": 2.21}, "Ta": {"count": 3, "shortest_Å": 2.33, "mean_Å": 2.74}, "W": {"count": 2, "shortest_Å": 2.22, "mean_Å": 2.3}}, "charge_e": null, "moment_μB": 0.0, "atoms_near": "Si 0.58 -1.59 -1.41; Si 0.79 2.00 0.53; W -0.83 0.49 2.00; Ta -0.34 1.01 -2.07; W -1.14 -1.97 0.71; Si 1.35 -1.54 1.53; Ta 2.49 0.84 -1.11; Ta -3.02 0.24 0.02; W -1.62 2.78 0.03; W 1.74 0.75 2.70"}, "moving_most_across_the_top": "the guest", "at_the_end": {"neighbours": {"Si": {"count": 2, "shortest_Å": 2.12, "mean_Å": 2.16}, "Ta": {"count": 4, "shortest_Å": 2.43, "mean_Å": 2.58}, "W": {"count": 3, "shortest_Å": 2.42, "mean_Å": 2.66}}, "charge_e": null, "moment_μB": 0.0}, "jump_Å": 2.48, "neighbours_left_behind": 6, "other_atoms_that_moved_over_1_Å": ["Si 1.9"], "band": [[0.0, 0.0], [0.6, 0.44], [1.2, 1.28], [1.9, 1.1], [2.4, 1.21], [2.7, 0.72], [3.4, -0.05], [3.3, 0.02], [3.1, 0.38], [2.7, 0.8], [2.5, 0.51]], "band's_warnings": ["neb_end_point"], "other_bands'_tops_eV": ["1.28", "1.28", "1.31", "2.48 (unfinished)"], "moved_with_spin": false, "rise_in_the_cell's_pressure_from_start_to_top_GPa": 0.46}}, {"cell": 2, "solution_energy_eV": {"r²SCAN": -0.49, "PBEsol": -0.48, "RPBE": -0.45}, "barrier_eV": {"r²SCAN": 2.67, "PBEsol": 2.55, "RPBE": 2.37}, "top_over_the_element_eV": {"r²SCAN": 2.18, "PBEsol": 2.07, "RPBE": 1.92}, "end_over_start_eV": {"r²SCAN": 1.86, "PBEsol": 1.84, "RPBE": 1.69}, "log10_of_the_hop's_rate_per_s": {"100 °C": {"r²SCAN": -23.2, "PBEsol": -21.5, "RPBE": -19.1, "spread": 4.1}, "400 °C": {"r²SCAN": -6.9, "PBEsol": -5.9, "RPBE": -4.6, "spread": 2.3}}, "in_r²SCAN": {"start's_distance_from_the_void_Å": 0.3, "at_the_start": {"neighbours": {"Si": {"count": 2, "shortest_Å": 2.19, "mean_Å": 2.21}, "Ta": {"count": 4, "shortest_Å": 2.46, "mean_Å": 2.54}, "W": {"count": 2, "shortest_Å": 2.37, "mean_Å": 2.49}}, "charge_e": null, "moment_μB": 0.0, "atoms_near": "Si -0.48 1.46 -1.56; Si -1.60 -1.22 0.96; W -1.08 1.28 1.67; Ta 0.94 -0.83 2.11; Ta 1.98 0.38 -1.41; Ta -1.43 -0.98 -1.93; W 1.51 1.87 1.02; Ta 0.54 -2.55 -0.46; Ta -2.83 1.51 -0.49; Si 0.86 -1.57 -2.92; W -0.60 3.51 0.17; W 3.50 -0.01 0.82"}, "host_atoms_displaced_over_1_Å_at_the_start": {}, "rise_in_the_cell's_pressure_on_insertion_GPa": 0.78, "estimated_change_at_a_relaxed_volume_eV": {"solution_energy": -0.01, "barrier": -0.06}, "at_the_top": {"neighbours": {"Si": {"count": 2, "shortest_Å": 2.28, "mean_Å": 2.37}, "Ta": {"count": 5, "shortest_Å": 2.35, "mean_Å": 2.72}, "W": {"count": 1, "shortest_Å": 2.48, "mean_Å": 2.48}}, "charge_e": null, "moment_μB": 0.0, "atoms_near": "Si -0.93 -0.45 2.04; Ta -0.55 -0.40 -2.25; Si 0.40 1.96 -1.41; W -0.02 1.87 1.62; Ta 1.45 -2.03 -0.72; Ta 1.81 -0.21 1.91; Ta -1.97 2.12 -0.62; Ta -2.90 -0.70 -0.67; W -1.11 -2.88 -0.49; Ta 2.80 0.96 -1.54; W -2.84 1.10 1.59"}, "moving_most_across_the_top": "the guest", "at_the_end": {"neighbours": {"Si": {"count": 1, "shortest_Å": 2.16, "mean_Å": 2.16}, "Ta": {"count": 6, "shortest_Å": 2.56, "mean_Å": 2.68}, "W": {"count": 2, "shortest_Å": 2.42, "mean_Å": 2.56}}, "charge_e": null, "moment_μB": 0.0}, "jump_Å": 2.22, "neighbours_left_behind": 3, "other_atoms_that_moved_over_1_Å": ["Si 1.9", "Ta 1.5"], "band": [[0.0, 0.0], [0.1, 0.13], [0.1, 0.51], [0.1, 1.14], [0.3, 1.77], [0.8, 2.47], [1.1, 2.63], [1.7, 2.36], [2.1, 2.03], [2.2, 1.88]], "other_bands'_tops_eV": ["2.82", "2.82 (unfinished)", "2.84 (unfinished)", "3.40 (unfinished)", "3.45 (unfinished)"], "moved_with_spin": false, "rise_in_the_cell's_pressure_from_start_to_top_GPa": 1.02}}, {"cell": 2, "solution_energy_eV": {"r²SCAN": 0.1, "PBEsol": 0.07, "RPBE": 0.1}, "barrier_eV": {"r²SCAN": 1.51, "PBEsol": 1.46, "RPBE": 1.38}, "top_over_the_element_eV": {"r²SCAN": 1.61, "PBEsol": 1.52, "RPBE": 1.48}, "end_over_start_eV": {"r²SCAN": 0.81, "PBEsol": 0.86, "RPBE": 0.76}, "log10_of_the_hop's_rate_per_s": {"100 °C": {"r²SCAN": -7.5, "PBEsol": -6.8, "RPBE": -5.8, "spread": 1.7}, "400 °C": {"r²SCAN": 1.9, "PBEsol": 2.2, "RPBE": 2.8, "spread": 0.9}}, "in_r²SCAN": {"start's_distance_from_the_void_Å": 0.5, "at_the_start": {"neighbours": {"Si": {"count": 2, "shortest_Å": 2.18, "mean_Å": 2.24}, "Ta": {"count": 5, "shortest_Å": 2.37, "mean_Å": 2.5}, "W": {"count": 1, "shortest_Å": 2.4, "mean_Å": 2.4}}, "charge_e": null, "moment_μB": 0.0, "atoms_near": "Si 1.71 -0.72 -1.14; Si -2.25 -0.48 -0.16; Ta -1.17 1.54 -1.37; Ta -0.10 -2.34 0.44; W 1.62 1.75 0.29; Ta -1.14 0.52 2.12; Ta 1.88 -0.54 1.62; Ta -0.59 -1.22 -2.39; Si -0.55 2.85 0.99; Ta 1.35 1.37 -2.89"}, "host_atoms_displaced_over_1_Å_at_the_start": {}, "rise_in_the_cell's_pressure_on_insertion_GPa": 0.85, "estimated_change_at_a_relaxed_volume_eV": {"solution_energy": -0.01, "barrier": -0.03}, "at_the_top": {"neighbours": {"Si": {"count": 1, "shortest_Å": 2.19, "mean_Å": 2.19}, "Ta": {"count": 4, "shortest_Å": 2.34, "mean_Å": 2.62}, "W": {"count": 1, "shortest_Å": 2.26, "mean_Å": 2.26}}, "charge_e": null, "moment_μB": 0.0, "atoms_near": "Si -1.33 1.73 0.06; W 1.88 0.65 -1.08; Ta -1.97 -0.60 1.11; Ta 1.52 -1.69 0.76; Ta -1.37 0.18 -2.24; Si 0.72 -0.29 2.69; Si 1.04 -1.63 -2.11; Ta 0.38 2.40 1.93; Ta -0.72 -3.18 -0.71; Ta 2.91 0.76 1.52; Si 0.28 2.30 -2.49; Si -2.91 -1.57 -1.24"}, "moving_most_across_the_top": "the guest", "at_the_end": {"neighbours": {"Si": {"count": 2, "shortest_Å": 2.16, "mean_Å": 2.25}, "Ta": {"count": 5, "shortest_Å": 2.43, "mean_Å": 2.56}, "W": {"count": 1, "shortest_Å": 2.31, "mean_Å": 2.31}}, "charge_e": null, "moment_μB": 0.0}, "jump_Å": 2.54, "neighbours_left_behind": 4, "other_atoms_that_moved_over_1_Å": ["Ta 1.2"], "band": [[0.0, 0.0], [0.1, 0.18], [0.5, 0.65], [0.9, 0.91], [1.6, 1.39], [2.3, 0.98], [2.5, 0.74]], "other_bands'_tops_eV": ["1.39", "1.39", "1.73 (unfinished)", "1.73 (unfinished)"], "moved_with_spin": false, "rise_in_the_cell's_pressure_from_start_to_top_GPa": 0.6}}, {"cell": 3, "doubts": ["Some of these results are doubtful; see the notes after them."], "solution_energy_eV": {"r²SCAN": 0.0, "PBEsol": -0.02, "RPBE": 0.02}, "barrier_eV": {"r²SCAN": 1.26, "PBEsol": 1.21, "RPBE": 1.19}, "top_over_the_element_eV": {"r²SCAN": 1.26, "PBEsol": 1.19, "RPBE": 1.22}, "end_over_start_eV": {"r²SCAN": 0.68, "PBEsol": 0.73, "RPBE": 0.7}, "log10_of_the_hop's_rate_per_s": {"100 °C": {"r²SCAN": -4.1, "PBEsol": -3.5, "RPBE": -3.2, "spread": 0.9}, "400 °C": {"r²SCAN": 3.7, "PBEsol": 4.1, "RPBE": 4.2, "spread": 0.5}}, "host_settled_by_eV": {"r²SCAN": 0.33}, "in_r²SCAN": {"start's_distance_from_the_void_Å": 0.7, "at_the_start": {"neighbours": {"Si": {"count": 2, "shortest_Å": 2.19, "mean_Å": 2.31}, "Ta": {"count": 5, "shortest_Å": 2.33, "mean_Å": 2.54}, "W": {"count": 1, "shortest_Å": 2.49, "mean_Å": 2.49}}, "charge_e": null, "moment_μB": 0.0, "atoms_near": "Si 0.57 2.11 -0.09; Ta -0.19 -1.86 1.40; Ta 0.31 0.60 -2.29; Si 1.37 0.20 2.01; W 2.18 -1.16 -0.31; Ta -2.59 0.19 -0.26; Ta -0.91 1.44 2.07; Ta -0.22 -2.28 -1.42; Si -1.62 2.37 -1.54; Ta 2.89 1.37 -1.02; Si -2.22 -0.75 2.52"}, "host_atoms_displaced_over_1_Å_at_the_start": {}, "rise_in_the_cell's_pressure_on_insertion_GPa": 0.69, "estimated_change_at_a_relaxed_volume_eV": {"solution_energy": -0.02, "barrier": -0.01}, "at_the_top": {"neighbours": {"Si": {"count": 2, "shortest_Å": 2.02, "mean_Å": 2.08}, "Ta": {"count": 4, "shortest_Å": 2.26, "mean_Å": 2.49}, "W": {"count": 1, "shortest_Å": 2.48, "mean_Å": 2.48}}, "charge_e": null, "moment_μB": 0.0, "atoms_near": "Si 1.93 0.61 -0.08; Si -0.66 1.00 -1.77; Ta -1.82 -1.24 -0.52; Ta 0.27 0.22 2.28; W -1.90 1.56 0.30; Ta 1.14 -1.08 -1.98; Ta 0.59 2.72 0.73; Ta 0.87 -2.98 1.00; Si -1.11 -2.06 2.36; Si 2.50 -1.09 1.95; Ta 1.52 2.12 -2.41; W -2.76 -0.05 2.27"}, "moving_most_across_the_top": "the guest", "at_the_end": {"neighbours": {"Si": {"count": 2, "shortest_Å": 2.1, "mean_Å": 2.1}, "Ta": {"count": 5, "shortest_Å": 2.44, "mean_Å": 2.64}, "W": {"count": 2, "shortest_Å": 2.39, "mean_Å": 2.6}}, "charge_e": null, "moment_μB": 0.0}, "jump_Å": 2.2, "neighbours_left_behind": 4, "other_atoms_that_moved_over_1_Å": [], "band": [[0.0, 0.0], [0.3, 0.34], [0.7, 0.81], [1.3, 1.18], [1.8, 1.2], [2.0, 1.05], [2.2, 0.84], [2.2, 0.66], [2.2, 0.62]], "other_bands'_tops_eV": ["1.20", "1.29", "1.29", "1.29", "1.29"], "moved_with_spin": false, "rise_in_the_cell's_pressure_from_start_to_top_GPa": 0.16}, "notes_on_the_results": {"doubts": ["The host settled by 0.3 eV around this guest, so its cell is no longer quite the one that other guests met."]}}, {"cell": 3, "doubts": ["Some of these results are doubtful; see the notes after them."], "solution_energy_eV": {"r²SCAN": 0.29, "PBEsol": 0.24, "RPBE": 0.3}, "barrier_eV": {"r²SCAN": 0.88, "PBEsol": 0.83, "RPBE": 0.8}, "top_over_the_element_eV": {"r²SCAN": 1.17, "PBEsol": 1.07, "RPBE": 1.1}, "end_over_start_eV": {"r²SCAN": 0.4, "PBEsol": 0.31, "RPBE": 0.34}, "log10_of_the_hop's_rate_per_s": {"100 °C": {"r²SCAN": 1.0, "PBEsol": 1.7, "RPBE": 2.1, "spread": 1.1}, "400 °C": {"r²SCAN": 6.6, "PBEsol": 7.0, "RPBE": 7.2, "spread": 0.6}}, "host_settled_by_eV": {"r²SCAN": 0.33}, "in_r²SCAN": {"start's_distance_from_the_void_Å": 0.3, "at_the_start": {"neighbours": {"Si": {"count": 2, "shortest_Å": 2.09, "mean_Å": 2.17}, "Ta": {"count": 4, "shortest_Å": 2.39, "mean_Å": 2.61}, "W": {"count": 2, "shortest_Å": 2.53, "mean_Å": 2.7}}, "charge_e": null, "moment_μB": 0.0, "atoms_near": "Si 0.76 -0.61 -1.85; Si 0.50 2.01 0.91; Ta -1.56 -0.02 1.81; W -2.01 -0.37 -1.49; Ta 1.67 -1.79 0.72; Ta -0.41 1.83 -1.76; Si 0.99 0.13 2.42; W 2.26 1.55 -0.88; Ta -1.25 -2.63 0.03; W -1.67 2.95 0.95"}, "host_atoms_displaced_over_1_Å_at_the_start": {}, "rise_in_the_cell's_pressure_on_insertion_GPa": 0.61, "estimated_change_at_a_relaxed_volume_eV": {"solution_energy": -0.02, "barrier": 0.0}, "at_the_top": {"neighbours": {"Si": {"count": 1, "shortest_Å": 2.21, "mean_Å": 2.21}, "Ta": {"count": 3, "shortest_Å": 2.28, "mean_Å": 2.37}, "W": {"count": 2, "shortest_Å": 2.25, "mean_Å": 2.3}}, "charge_e": null, "moment_μB": 0.0, "atoms_near": "Si 1.85 0.80 0.90; W -0.54 -1.55 -1.54; Ta 0.85 1.19 -1.75; Ta -0.34 -0.97 2.06; W -0.25 2.05 1.13; Ta -2.45 0.57 0.11; Si 2.07 -1.10 -1.70; Si -2.25 -1.91 0.30; Ta 2.34 -2.18 0.72; W -1.67 0.58 -3.03; Si 2.12 -0.69 2.76"}, "moving_most_across_the_top": "the guest", "at_the_end": {"neighbours": {"Si": {"count": 1, "shortest_Å": 2.3, "mean_Å": 2.3}, "Ta": {"count": 4, "shortest_Å": 2.31, "mean_Å": 2.51}, "W": {"count": 3, "shortest_Å": 2.29, "mean_Å": 2.4}}, "charge_e": null, "moment_μB": 0.0}, "jump_Å": 2.22, "neighbours_left_behind": 4, "other_atoms_that_moved_over_1_Å": ["Si 1.1"], "band": [[0.0, 0.0], [0.3, 0.1], [0.6, 0.14], [0.6, 0.35], [0.7, 0.22], [0.6, 0.39], [0.9, 0.64], [1.4, 0.84], [1.9, 0.57], [2.2, 0.37]], "other_bands'_tops_eV": ["0.84", "0.84", "1.21", "1.21", "1.78 (unfinished)"], "moved_with_spin": false, "rise_in_the_cell's_pressure_from_start_to_top_GPa": 0.04}, "notes_on_the_results": {"doubts": ["The host settled by 0.3 eV around this guest, so its cell is no longer quite the one that other guests met."]}}], "run_times": ["a search for paths on the learned potential PET-MAD-S 1.6 (101 atoms): 2,248 s on 16 vCPUs (Intel Xeon).", "r²SCAN relaxations and elastic bands in our DFT code, for a guest in a void, 15 runs (101 atoms): 43 to 161 s each on one H100.", "searches for saddles and their ends with a learned potential, and not DFT, 7 runs (101 atoms): 36 to 75 s each on one shared H100.", "searches for lower electronic states, and single points in r²SCAN, PBEsol and RPBE, in our DFT code, 9 runs (100 to 101 atoms): 41 to 132 s each on one H100.", "a search for paths on the learned potential PET-MAD-S 1.6, 2 runs (101 atoms): 1,231 to 1,397 s each on 4 vCPUs (AMD EPYC).", "r²SCAN relaxation of an element's crystal in our DFT code (2 atoms): 7 s on 8 vCPUs (AMD EPYC).", "PBEsol relaxation of an element's crystal in our DFT code (2 atoms): 6 s on 8 vCPUs (AMD EPYC).", "RPBE relaxation of an element's crystal in our DFT code (2 atoms): 6 s on 8 vCPUs (AMD EPYC).", "searches for lower electronic states, and single points in r²SCAN, PBEsol and RPBE, in our DFT code, 2 runs (100 atoms): 38 to 43 s each on one H200."]}